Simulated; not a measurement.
{"formula": "CaNiRhGe2", "space_group": "I-4m2", "property": "electric field gradients and quadrupole couplings", "method": {"name": "r²SCAN", "program": "our DFT code", "known_error": "In our tests on 74 crystals, none a known magnet or with a U, 83 quadrupole couplings lay typically 10% from the measured ones, but small ones can be far off, and in four salts with nearly degenerate d orbitals Fe's Mössbauer splittings were mostly 1.6 to 3 times too large."}, "notes": ["The gradients are for atoms at rest. Vzz is the tensor's principal value of largest size. A coupling is the size of eQVzz/h, for the isotope's tabulated quadrupole moment Q (Stone, IAEA, INDC(NDS)-0833, 2021).", "The gradient at Ni is less sure than the known error says. In our repeats of gradients over 0.3 × 10²¹ V/m² that passed our other checks, our DFT code's and VASP's sizes differed by over a quarter at 17 of 48 sites of Ni and 12 of 44 of Ir, against 4% of all others.", "The gradients are those of the magnetic state, whose order, uneven filling of the orbitals or slight distortion can give a site a gradient or an asymmetry that the structure's symmetry forbids. Where it makes a site's atoms differ, the largest is given. An NQR line leaves out the hyperfine field of that order, which would split it."], "caution": "Some of these results are doubtful; see the notes after them.", "structure": {"cell": {"a": 4.054, "c": 10.408}, "sites": [["Ca", "2a", 0, 0, 0], ["Ni", "2c", 0, 0.5, 0.25], ["Rh", "2d", 0, 0.5, 0.75], ["Ge", "4e", 0, 0, 0.3746]], "relaxed_in": "r²SCAN", "starting_structure": "a calculated one from the Open Quantum Materials Database"}, "values": {"sites": {"Ca": {"Vzz_1e21_V_per_m2": -1.05, "asymmetry": 0.0, "Vzz_axis": "along c", "isotope": "43Ca", "quadrupole_coupling_size_MHz": 1.04, "highest_NQR_line_MHz": 0.223}, "Ni": {"Vzz_1e21_V_per_m2": -1.1, "asymmetry": 0.0, "isotope": "61Ni", "quadrupole_coupling_size_MHz": 4.3, "highest_NQR_line_MHz": 2.15}, "Rh": {"Vzz_1e21_V_per_m2": -3.33, "asymmetry": 0.0}, "Ge": {"Vzz_1e21_V_per_m2": 5.11, "asymmetry": 0.78, "isotope": "73Ge", "quadrupole_coupling_size_MHz": 24.2, "highest_NQR_line_MHz": 3.83}}}, "ground_state": {"method": "r²SCAN", "program": "our DFT code", "energy_above_hull_meV_per_atom": 39, "magnetic_order": "ferromagnetic", "kind_of_order_is_decided_in_this_method": false}, "notes_on_the_results": {"notes": ["At Ni, Rh and Ge, a coarser mesh of k-points may change the gradient by up to a quarter, or by 0.04 × 10²¹ V/m² where it is small.", "The remaining notes are on the crystal's structure and ground state.", "The magnetic order is undecided, since the lowest states are too close to rank with confidence. DFT often gives a metal weak moments that the real one lacks, so this one's may not be real."]}, "run_times": {"this_property": ["Our DFT code, r²SCAN single point with electric field gradients (5 atoms, 4,608 k-points, spin-polarised): 63 s on 16 vCPUs (AMD EPYC).", "Our DFT code, r²SCAN single point with electric field gradients (5 atoms, 2,304 k-points, spin-polarised): 2.4 min on 4 vCPUs (AMD EPYC).", "Together these used 26 vCPU-minutes."]}}